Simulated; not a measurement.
{"formula": "Pd3S8", "space_group": "R-3", "property": "plasma frequency and Fermi velocity", "method": {"name": "r²SCAN", "program": "The DFT code and BoltzTraP2 26.3.1", "known_error": "In our tests on 28 metals, its plasma frequencies missed the measured ones by 13% in the median and were mostly too high, most of all in the magnets Fe and FeSn, at 1.7 and 2.6 times the measured."}, "notes": ["BoltzTraP2 interpolated the bands from 178 irreducible k-points. The sums over the Fermi surface are at 300 K, without spin–orbit coupling. The plasma frequency is Drude's, unscreened. All electrons are taken to have one mean free path λ, which isn't calculated. Correlations that make electrons heavier are left out."], "structure": {"cell": {"a": 8.406, "c": 9.888}, "sites": [["Pd", "9d", 0.5, 0, 0.5], ["S", "6c", 0, 0, 0.101], ["S", "18f", 0.0361, 0.2705, 0.3681]], "relaxed_in": "r²SCAN", "starting_structure": "a calculated one from the Alexandria database"}, "values": {"plasma_frequency_eV": 3.6, "rms_fermi_velocity_1e5_m_per_s": 4.92, "resistivity_times_mean_free_path_1e-16_ohm_m2": 19.4, "lowest_plasma_frequency_eV": 3.58, "highest_plasma_frequency_eV": 3.61, "resistivity_times_mean_free_path_along_best_axis_1e-16_ohm_m2": 19.2, "resistivity_times_mean_free_path_along_worst_axis_1e-16_ohm_m2": 19.8}, "ground_state": {"method": "r²SCAN", "program": "dft", "energy_above_hull_meV_per_atom": 57, "magnetic_order": "none"}, "notes_on_the_results": {"notes": ["The plasma frequency is 3.61 eV in the ab plane and 3.58 along c, with a root mean square of 3.60. On their own k-mesh, these sums have 0.38 states per eV and atom at the Fermi level.", "The resistivity times λ is 19.2 × 10⁻¹⁶ Ω m² in the ab plane and 19.8 along c, with a harmonic mean of 19.4."]}, "run_times": {"this_property": ["r²SCAN single point with band energies, 3 runs (11 atoms, 250 k-points): from 8 s (bands at 78 k-points) to 13 s (bands at 320 k-points) on 16 vCPUs (AMD EPYC), summing to 32 s.", "BoltzTraP2, band interpolation and Boltzmann transport, 2 runs (11 atoms, 6 bands): 4 s (78 irreducible k-points) and 4 s (178 irreducible k-points) on 4 vCPUs (Intel Xeon).", "Together these used 9.1 vCPU-minutes."]}}